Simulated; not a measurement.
{"fragment": "CF2C(O)CC(CF)O", "formula": "C5O2F3", "face": "Cu(111)", "about": "Part of a network of reactions for the thermal atomic layer deposition of Cu on itself. The slab was cut from the crystal at rev-vdW-DF2's lattice (a = 3.608 Å), and is 6.2 Å thick, with its lowest 50% of atoms held. In rev-vdW-DF2's tests of this slab with Cl, CO and an adatom, a finer k-mesh than the energies' moved an energy of adsorption by up to 0.02 eV (1.4%), a wider cell (where the site was the same) by 0.03 eV (2.2%), and more held layers by 0.04 eV (3.0%), where the percentages are of those energies' mean size.", "method": "Plane-wave PAW DFT. rev-vdW-DF2 made the structures and vibrations, from starts that learned potentials proposed, and r²SCAN+rVV10, optB88-vdW and RPBE are single points on those structures. optB88-vdW is close kin to rev-vdW-DF2, so their agreement shows little, and RPBE has no dispersion, so it binds large fragments too weakly. A star marks what is adsorbed. Each fragment is alone in its cell on a clean face, where a film that grows is crowded and rough. Energies are electronic, with no zero-point energy unless they say so. The slab is Cu100, with its lowest 50 atoms held, in a cell of 1.41 nm² by 25 Å, with a dipole correction. Its k-mesh is 2×2 shifted for structures and 3×3 shifted for energies, which are extrapolated from a Gaussian smearing of 0.2 eV. Each energy had a search for lower electronic states. rev-vdW-DF2's also tested for a magnet, and the other methods have spin only where it found one. Free molecules and solids were relaxed in rev-vdW-DF2 too, in cells and meshes of their own, and each method has one cutoff for them and the slab. Atoms count as bonded within 1.22 times the sum of their covalent radii plus 0.1 Å, and hollows of different stacking aren't told apart. Wavenumbers are with the slab held still, so by the reduced mass the stretch of a bond to one of its atoms is too low, by up to about half where that atom is much the lighter.", "search": "The learned potential PET-MAD relaxed 112 starts, which were made by docking it at random sites. It then tried 96 changes to the lowest. Another learned potential relaxed 144 more starts. DFT relaxed 4 of the proposed structures.", "known_errors": ["Against 9 binding energies of H, O and small molecules on Ru, Rh and Ir, derived from measurements, the mean absolute error was 0.33 eV (29% of the mean size) in rev-vdW-DF2, 0.49 (43%) in r²SCAN+rVV10, 0.33 (29%) in optB88-vdW and 0.29 (25%) in RPBE. In rev-vdW-DF2, all of them were too strong. RPBE's error is mostly that of NH₃ and two alkanes, which it binds too weakly or not at all. In rev-vdW-DF2, 7 differences between them of over 0.2 eV (0.61 on average) were 25% off, and 100% had the right sign. So rev-vdW-DF2 missed our pass mark (0.2 eV and 25%, with differences under 50% off and 85% right in sign). Trends between faces are barely tested. No measured case had a halogen, a precursor or a large ligand, or was on Mo or a compound.", "A random 75 early fragments were searched again, about three times as hard and from another seed. In rev-vdW-DF2 that found a state over 0.1 eV lower (3% of a mean formation energy) in 6 of them, by at most 0.8 eV. The larger ones among them had had about 50 to 65 starts on PET-MAD, where later ones have 112."], "first_starts_that_became_something_else_on_PET-MAD": {"cyclo[C(C(CF2)(O))C(O)CF]*": 14, "cyclo[C(CF2)CC(O)CFO]*": 4, "cyclo[C(C(CF)(O))C(O)CF2]*": 3, "cyclo[C(O)CC(O)CF2CF]*": 3, "others": 4}, "formation_energy_eV": {"reaction": "2 H2O(g) + 5 CH4(g) + 3 HF(g) → CF2C(O)CC(CF)O* + 13.5 H2(g)", "rev-vdW-DF2": 11.65, "r²SCAN+rVV10": 12.26, "optB88-vdW": 11.42, "RPBE": 14.11, "range": "2.69 eV, 22% of their mean size (0.84 eV without RPBE)", "signs": "agree"}, "in_rev-vdW-DF2": {"bonded": "C to 2 Cu (×2); O to 2 Cu", "bonds_to_the_slab_Å": {"C3–Cu(s)": [2.0, 2.01], "C5–Cu(s)": [1.98, 2.1], "O7–Cu(s)": [2.01, 2.08]}, "own_bonds_Å": {"O1–C2": 1.23, "C2–C3": 1.49, "C3–F4": 1.37, "C2–C5": 1.48, "C5–C6": 1.44, "C6–O7": 1.36, "C6–C8": 1.38, "C8–F9": 1.3, "C8–F10": 1.31}, "bader_charge_e": -1.28, "bader_charges_e": {"O1": -1.06, "C2": 0.96, "C3": 0.22, "F4": -0.63, "C5": -0.34, "C6": 0.63, "O7": -1.07, "C8": 1.24, "F9": -0.62, "F10": -0.62}, "work_function_eV": {"clean": 5.04, "with_it": 5.59}, "d_band_centre_of_the_bonded_atoms_when_clean_eV": -2.45, "largest_move_of_a_slab_atom_Å": 0.17, "wavenumbers_cm-1": "25 61 69 94 112 144 170 202 222 253 287 310 341 375 388 431 541 581 616 648 738 796 928 1015 1059 1114 1263 1306 1483 1589", "poses_and_their_eV_above_it_on_the_structures_mesh": [["C to 2 Cu (×2); O to 2 Cu", 0.0], ["C to 2 Cu (×2); C to 1 Cu (×2); O to 2 Cu", 0.2], ["O to 2 Cu (×2); C to 1 Cu; C to 2 Cu (×2)", 0.26]], "structure_Å": "O1 0.00 0.00 3.66; C2 0.15 -0.10 2.44; C3 0.91 0.90 1.64; F4 1.66 1.70 2.45; C5 -0.39 -1.20 1.61; C6 -0.69 -2.50 2.17; O7 -1.62 -3.30 1.60; C8 0.00 -3.04 3.24; F9 0.99 -2.48 3.87; F10 -0.25 -4.25 3.69; Cu(s) 1.62 -0.16 0.08; Cu(s) 0.19 1.95 0.09; Cu(s) 0.35 -2.31 -0.01; Cu(s) -1.19 -0.27 0.06; Cu(s) -2.49 -2.42 0.01; Cu(s) -1.07 -4.62 0.09"}, "run_times": ["a search for a fragment's poses with the learned potential PET-MAD (110 atoms): 1,097 s on 16 vCPUs (Intel Xeon).", "relaxations with a learned potential, and not DFT (110 atoms): 31 s on one shared H100.", "rev-vdW-DF2 relaxation of a slab, 5 runs (100 to 110 atoms): 52 to 294 s each on 16 vCPUs (AMD EPYC).", "rev-vdW-DF2 single point on a slab, with a search for lower electronic states, 3 runs (100 to 110 atoms): 39 to 812 s each on 16 vCPUs (AMD EPYC, Intel Xeon).", "r²SCAN+rVV10 single point on a slab, with a search for lower electronic states, 2 runs (100 to 110 atoms): 264 to 661 s each on 16 vCPUs (AMD EPYC, Intel Xeon).", "optB88-vdW single point on a slab, with a search for lower electronic states, 2 runs (100 to 110 atoms): 194 to 492 s each on 16 vCPUs (Intel Xeon).", "RPBE single point on a slab, with a search for lower electronic states, 2 runs (100 to 110 atoms): 97 to 118 s each on 16 vCPUs (Intel Xeon).", "rev-vdW-DF2 force constants of an adsorbate by finite differences in the DFT code, 2 runs (110 atoms): 1,030 to 1,597 s each on 16 vCPUs (AMD EPYC, Intel Xeon)."]}